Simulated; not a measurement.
{"material": "amorphous Si₆₃B₃₇ oxynitride with 52% N", "nominal_atomic_percent": {"B": 15.16, "N": 30.69, "O": 28.33, "Si": 25.81}, "how_its_cells_were_made": "The learned potential PET-MAD-S 1.6 cooled 6 melts of about 102 atoms (starting temperature 3700 to 4200 K) at 100 to 120 K/ps, with its pressure corrected to DFT's, to 45% of their starting temperature, and then to 300 K in a few ps. VASP, in r²SCAN+rVV10 without spin, then relaxed each glass's atoms and volume at 0 K. Springs kept the hot anions from pairing. So fast a quench leaves more disorder than a real glass has, and the composition may really crystallise or unmix.", "caution": "Some of these results are doubtful; see the notes after them.", "cells": 6, "density": {"method": "The volume that VASP's r²SCAN+rVV10 gave after the learned potential's quench.", "known_error": "It was 4% from the measured density (root mean square) in 45 oxide glasses and dense films.", "g_per_cm3": 2.43}, "thermal_conductivity": {"method": "Calculated by the harmonic theory of Allen and Feldman, in r²SCAN+rVV10 without spin, by our plane-wave PAW DFT code. That relaxed each cell's atoms again at its volume, to 0.003 eV/Å, and found its force constants by perturbation theory, at 500 eV and Γ. They were interpolated to 4×4×4 wavevectors, with the long-ranged forces of the Born charges. A mode's diffusivity sums its couplings to the others by the heat flux, and we gave that sum's delta function a Gaussian's standard deviation of 1.8 to 2 meV, which is four spacings of the lower half of the modes. The modes have Bose–Einstein statistics, and the structure is frozen at every temperature. Anharmonicity, the long free paths of sound waves, any electrons' heat and a film's interfaces are left out.", "known_error": "It usually reads low, and it failed its check on films. For about 55 bulk oxide glasses at room temperature, it gave a median 0.8 of the measured value, and 0.65 to 1.1 for eight in ten. About a quarter of those were measured as diffusivities, which we multiplied by our own heat capacities. For 19 oxide and nitride films the median was 0.8 too, but that range was 0.5 to 1.6, and it predicted the changes between one laboratory's films no better than assuming none. In–Zn and In–Ga–Zn oxides read 0.45 to 0.75, and no oxide of Hf or Zr could be checked. Other temperatures are nearly unchecked, and the cold values can be much lower still, as Si₃N₄'s was at 100 K.", "numerical_tests": "In tests on three to fourteen oxide cells each, other k-points, a higher cutoff or HSE06 moved the value at 300 K by under 2%. Twice the atoms moved Al₂O₃'s by 2%, and SiO₂'s by −1 ± 8%. VASP's force constants, with our own sum, agreed within 3% in two cells.", "at_300_k_w_per_m_k": 0.967, "its_standard_error_over_the_cells": 0.04, "by_cell_at_300_k_w_per_m_k": {"1": 1.05, "2": 0.976, "3": 1.02, "4": 0.816, "5": 0.871, "6": 1.06}, "thermal_diffusivity_at_300_k_mm2_per_s": 0.53, "by_temperature_w_per_m_k": {"100 K": 0.394, "150 K": 0.599, "200 K": 0.755, "250 K": 0.874, "300 K": 0.967, "400 K": 1.1, "500 K": 1.18, "600 K": 1.23}}, "minimum_thermal_conductivity": {"method": "Cahill and Pohl's formula, for comparison, with the speeds of sound from Voigt's averages of VASP's r²SCAN+rVV10 elastic constants. For those a learned potential proposed how the ions follow a strain.", "known_error": "For about 75 oxides and nitrides, the value at 300 K was a median 1.0 times the measured one, and 0.7 to 1.6 for eight in ten. Such cells' Young's moduli average about a fifth under the measured ones, so the speeds are probably a tenth low.", "longitudinal_and_transverse_speeds_km_per_s": [7.81, 4.51], "at_300_k_w_per_m_k": 1.4, "at_high_temperature_w_per_m_k": 1.8}, "thermodynamics": {"method": "Our harmonic sums over the same r²SCAN+rVV10 modes of our DFT code, at constant volume.", "known_error": "They weren't checked against measurements. They leave out anharmonicity, expansion, the glass transition and the configurational entropy.", "heat_capacity_j_per_g_k": {"100 K": 0.211, "150 K": 0.366, "200 K": 0.51, "250 K": 0.637, "300 K": 0.748, "400 K": 0.921, "500 K": 1.04, "600 K": 1.13}, "vibrational_entropy_at_300_k_j_per_k_and_mole_of_atoms": 10.8, "zero_point_energy_mev_per_atom": 119.0}, "vibrations": {"method": "Our sums over the same harmonic r²SCAN+rVV10 modes and Allen–Feldman diffusivities of our DFT code, with the cells pooled. A participation ratio is 1 where all atoms share a mode's energy equally.", "known_error": "They weren't checked against measurements. In four cells of various glasses, VASP's wavenumbers agreed within about 5 cm⁻¹ (root mean square). So small a cell describes the lowest band poorly, and overstates a localised mode's participation ratio.", "columns": ["per cent of the modes", "their mean diffusivity in mm²/s", "per cent of the conductivity at 300 K", "their mean participation ratio at Γ", "per cent of the infrared intensity at Γ, by the Born charges of every cell"], "by_wavenumber_per_cm": {"0 to 100": [2.6, 1.183, 10.6, 0.34, 0.0], "100 to 200": [8.5, 0.789, 22.9, 0.44, 0.2], "200 to 300": [10.6, 0.651, 21.7, 0.45, 0.6], "300 to 400": [11.4, 0.555, 18.0, 0.47, 2.3], "400 to 500": [10.3, 0.419, 10.6, 0.45, 4.5], "500 to 600": [7.5, 0.33, 5.1, 0.38, 3.1], "600 to 700": [8.2, 0.3, 4.1, 0.34, 4.3], "700 to 800": [7.9, 0.283, 3.0, 0.34, 8.0], "800 to 900": [6.9, 0.212, 1.5, 0.28, 11.1], "900 to 1000": [6.5, 0.182, 0.9, 0.19, 15.0], "1000 to 1100": [6.3, 0.197, 0.7, 0.18, 15.2], "1100 to 1200": [5.0, 0.179, 0.4, 0.15, 9.1], "1200 to 1300": [3.1, 0.228, 0.2, 0.13, 9.9], "1300 to 1400": [2.9, 0.2, 0.1, 0.1, 8.9], "1400 to 1500": [1.3, 0.174, 0.0, 0.07, 2.9], "1500 to 1600": [0.3, 0.05, 0.0, 0.03, 1.5], "1600 to 1700": [0.1, 0.061, 0.0, 0.02, 0.2], "1700 to 1800": [0.1, 0.045, 0.0, 0.02, 0.3], "1800 to 1900": [0.4, 0.066, 0.0, 0.03, 2.2], "1900 to 2000": [0.1, 0.052, 0.0, 0.02, 0.5]}}, "dielectric_response": {"method": "Perturbation theory in r²SCAN+rVV10 by our DFT code, on a shifted 2×2×2 mesh, with the ions' part from the harmonic modes at Γ. One soft mode can dominate that part in a cell, so these are medians over every cell.", "known_error": "These weren't themselves checked against measurements. In 356 oxide cells both constants were a median 2% above those of a method in VASP, whose static constant erred by about 25% against measured oxides. That one was 1.6 to 1.8 times too high for five of nine films with much La or Zr, and only 0.4 to 0.6 of the four highest measured constants, those of Nb₂O₅, SrTa₂O₆, LaLuO₃ and a bismuth borate.", "electronic_dielectric_constant": 3.02, "static_dielectric_constant": 5.49, "mean_born_charges_e": {"B": 2.03, "N": -2.07, "O": -1.8, "Si": 3.26}}, "notes_on_the_results": {"caution": ["In these cells, as last relaxed in r²SCAN+rVV10 by our DFT code, boron has only two neighbours within 2 Å at 11 of 93 sites. The learned potential's fast quench often leaves such atoms, which a real glass needn't have. In r²SCAN+rVV10, cells with them typically have a harmonic mode at 1,800 to 2,100 cm⁻¹, which cells without them lack."]}, "run_times": ["r²SCAN+rVV10 relaxation, perturbation theory with a field and Allen–Feldman sums in our DFT code, 6 runs (100 to 105 atoms): 325 to 402 s each on 16 vCPUs (AMD EPYC)."]}